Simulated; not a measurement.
{"formula": "MgCu2", "space_group": "Fd-3m", "property": "the elastic constants, and the bulk, shear and Young's moduli", "method": {"name": "small strains, starting from the crystal as relaxed in vdW-DF3-opt2", "program": "VASP 6.6.1", "run_in": "vdW-DF3-opt2", "as_run": ["The strained cells have a Gaussian smearing of 0.1 eV, on a k-mesh whose supercell is about 100 Å across.", "VASP strained the relaxed crystal, in vdW-DF3-opt2."], "in_general": "The cell is strained slightly along each independent direction, its atoms are relaxed, and the elastic constants are read from the stresses, in the ground state's own method and magnetic order. The moduli are Hill's means for a dense polycrystal at 0 K. They say how a perfect crystal gives at first, and nothing of when it yields or breaks. Our DFT code, VASP or ABINIT gives the forces and stresses, and our own scripts fit the constants to them. Outside our DFT code they also relax the atoms, and they correct VASP's stress for its cutoff."}, "notes": ["VASP strained the relaxed crystal, in vdW-DF3-opt2."], "structure": {"origin_choice": 2, "cell": {"a": 6.998}, "sites": [["Mg", "8a", 0.125, 0.125, 0.125], ["Cu", "16d", 0.5, 0.5, 0.5]], "relaxed_in": "vdW-DF3-opt2", "starting_structure": "a measured one from the Crystallography Open Database"}, "values": {"bulk_modulus_in_GPa": 95, "shear_modulus_in_GPa": 38, "Young's_modulus_in_GPa": 100}, "notes_on_the_results": {"notes": ["Elastic constants in GPa (atoms relaxed under strains of about 2%): C₁₁ = 133, C₁₂ = 76.2, C₄₄ = 45.6.", "A polycrystal, by Hill's mean: bulk modulus 95.2 GPa, shear modulus 37.7 GPa, Young's modulus 100 GPa, Poisson's ratio 0.32.", "The strained cells have a Gaussian smearing of 0.1 eV, on a k-mesh whose supercell is about 100 Å across. A Gaussian smearing of 0.1 eV, as here, can hide a softness that comes from flat bands at the Fermi level, and this calculation tests neither that width nor its k-mesh."]}, "run_times": {"this_calculation": ["The learned potential PET-OMat, finite-difference Hessian to precondition DFT's relaxation, 2 runs (6 atoms): 6 s each on 4 vCPUs (AMD EPYC).", "VASP, vdW-DF3-opt2 relaxation in a fixed cell for the elastic constants, 2 runs (6 atoms, 21×21×21 k-mesh): 34 min (2 steps) and 43 min (3 steps) on 16 vCPUs (Intel Xeon).", "Together these used 21 vCPU-hours."]}}